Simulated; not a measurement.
{"formula": "Ca3AgIn", "space_group": "Cmcm", "property": "electric field gradients and quadrupole couplings", "method": {"name": "r²SCAN", "program": "dft", "known_error": "In our tests on 74 crystals, 83 quadrupole couplings of various elements lay typically 10% from the measured ones, and within 25% four times in five, though small ones can be far off."}, "notes": ["The gradients are for atoms at rest. Vzz is the tensor's principal value of largest size. A coupling is the size of eQVzz/h, for the isotope's tabulated quadrupole moment Q (Stone, IAEA, INDC(NDS)-0833, 2021). A site's number counts its element's sites in the structure's order.", "Spin–orbit coupling is left out, which can move the gradients at and beside In. In our tests it moved some heavy elements' by next to nothing, and Bi's in Bi₂Se₃ by over half."], "caution": "Some of these results are doubtful; see the notes after them.", "values": {"sites": {"Ca1": {"Vzz_1e21_V_per_m2": -0.87, "asymmetry": 0.16, "isotope": "43Ca", "quadrupole_coupling_size_MHz": 0.863, "highest_NQR_line_MHz": 0.184}, "Ca2": {"Vzz_1e21_V_per_m2": 0.11, "asymmetry": 0.43, "isotope": "43Ca", "quadrupole_coupling_size_MHz": 0.11, "highest_NQR_line_MHz": 0.023}, "Ca3": {"Vzz_1e21_V_per_m2": -0.59, "asymmetry": 0.94, "isotope": "43Ca", "quadrupole_coupling_size_MHz": 0.578, "highest_NQR_line_MHz": 0.112}, "Ag": {"Vzz_1e21_V_per_m2": 1.81, "asymmetry": 0.11}, "In": {"Vzz_1e21_V_per_m2": -0.49, "asymmetry": 0.39, "Vzz_axis": "along b", "isotope": "115In", "quadrupole_coupling_size_MHz": 9.09, "highest_NQR_line_MHz": 1.5}}}, "structure": {"cell": {"a": 5.372, "b": 20.857, "c": 5.36}, "sites": [["Ca", "4c", 0, 0.072, 0.25], ["Ca", "4c", 0, 0.2492, 0.25], ["Ca", "4c", 0, 0.4261, 0.25], ["Ag", "4c", 0, 0.66, 0.25], ["In", "4c", 0, 0.842, 0.25]], "relaxed_in": "r²SCAN", "starting_structure": "a calculated one from the Alexandria database"}, "ground_state": {"method": "r²SCAN", "program": "dft", "energy_above_hull_meV_per_atom": 60, "magnetic_order": "none"}, "notes_on_the_results": {"notes": ["At In, a coarser mesh of k-points changes the gradient by 16%.", "By Löwdin's projections, In's p orbital along the axis of Vzz holds 1.01 electrons, and the two across it 0.97 each on average. These counts move charge from anions to cations, so they compare only between sites with like neighbours, and to about 0.03 electron. In our tests an imbalance of under 0.2 electron followed the gradient poorly.", "At Ca1, Ca2, Ca3 and Ag, a coarser mesh of k-points may change the gradient by up to a quarter, or by 0.04 × 10²¹ V/m² where it is small.", "Where the asymmetry is near 1, Vzz's sign and axis say little."]}, "run_times": {"this_property": ["r²SCAN single point with electric field gradients, 2 runs (10 atoms): 13 s (630 k-points) and 18 s (1,350 k-points) on 16 vCPUs (AMD EPYC).", "r²SCAN single point (10 atoms, 320 k-points): 51 s on 4 vCPUs (AMD EPYC).", "Together these used 12 vCPU-minutes."]}}